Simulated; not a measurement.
{"formula": "Ge", "space_group": "P4_2/mnm", "property": "Bader charges", "method": {"name": "r²SCAN, with Bader's analysis of the density", "program": "our DFT code", "known_error": "In our tests on over 100 crystals, our DFT code's and VASP's mean charges of an element differed by 0.01 e in the median, and by about 0.3 e at most, in perchlorates, where our DFT code's match a calculation with all the electrons."}, "notes": ["A Bader charge is not an oxidation state: in a salt it's usually smaller, and in an alloy it also counts how the atoms share the space.", "Our own script averages the atoms' charges, and gives any maximum of the density on a bond between two like atoms of a non-metal or metalloid to those atoms.", "The remaining notes are on the crystal's structure and ground state.", "The gap in r²SCAN is typically 20 to 30% too narrow, by our tests."], "caution": "The crystal's structure or ground state is in some doubt; see the notes after the results.", "structure": {"cell": {"a": 5.581, "c": 10.009}, "sites": [["Ge", "4d", 0, 0.5, 0.25], ["Ge", "8j", 0.1562, 0.1562, 0.1237]], "relaxed_in": "r²SCAN", "starting_structure": "a calculated one from the Open Quantum Materials Database"}, "values": {"mean_charges_e": {"Ge": 0.0}, "mean_basin_volumes_Å3": {"Ge": 24.9}}, "ground_state": {"method": "r²SCAN", "program": "our DFT code", "energy_above_hull_meV_per_atom": 112, "magnetic_order": "none"}, "notes_on_the_results": {"notes": ["The basins leave out 4% of the cell, where the density is under 0.001 electrons per bohr³.", "The remaining notes are on the crystal's structure and ground state.", "Another structure of this formula, a measured one (COD 9011999) in space group Fd-3m, lies 111 meV per atom below the crystal."]}, "run_times": {"this_property": ["Our DFT code, r²SCAN single point with Bader charges (12 atoms, 128 k-points): 40 s on 4 vCPUs (Intel Xeon)."]}}